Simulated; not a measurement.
{"formula": "Ba3GeS5", "space_group": "Pnma", "property": "Seebeck coefficient against doping and temperature", "of": {"carriers": "holes"}, "method": {"name": "Boltzmann equation at a constant relaxation time, on r²SCAN's bands with spin–orbit coupling and without rVV10", "program": "The DFT code and BoltzTraP2 26.3.1", "known_error": "In our only tests with gaps over 1 eV in r²SCAN, on three oxides and TiCoSb, whose gaps reach 2.2 eV, it fell short of all 14 measured coefficients, typically by a third. Our checks add no k-points between the lines that a note describes, so a value can occasionally be off by several times what they show, above all where many bands cross near an edge, as in a supercell."}, "notes": ["Each mass is that of one parabolic band with as many holes and the same conductivity or Seebeck coefficient.", "The values without an axis are for grains of all orientations side by side.", "While one sign of carrier conducts, the coefficient depends on how the relaxation time changes with energy, and not on its length. The second set of values has scattering in proportion to the density of states, which in doped crystals missed measurements by more, nearly always falling short, and sometimes had the wrong sign.", "The highest power factor is sought among the dopings of 10¹⁷ to 10²¹ per cm³ that give the coefficient the carriers' own sign, and leave the Fermi level within 0.5 eV of the gap.", "Doping only moves the Fermi level in the static crystal's bands, which is crude at 10²¹ per cm³. Phonon drag and polarons are left out, and whether the crystal can be so doped or so heated isn't calculated.", "The remaining notes are on the crystal's structure and ground state.", "The gap in r²SCAN+rVV10 is typically 20 to 30% too narrow, by our tests."], "structure": {"cell": {"a": 12.001, "b": 9.564, "c": 8.599}, "sites": [["Ba", "4c", 0.0203, 0.25, 0.1128], ["Ba", "8d", 0.182, 0.0179, 0.5761], ["Ge", "4c", 0.4008, 0.25, 0.8054], ["S", "4c", 0.2188, 0.25, 0.8493], ["S", "4c", 0.2657, 0.25, 0.3182], ["S", "4c", 0.4988, 0.25, 0.0201], ["S", "8d", 0.0557, 0.5593, 0.1801]], "relaxed_in": "r²SCAN+rVV10", "starting_structure": "a measured one from the Crystallography Open Database"}, "values": {"net_doping_per_cm3": [1e+18, 1e+19, 1e+20, 1e+21], "seebeck_coefficient_microvolt_per_K": {"300 K": [632, 435, 250, 99], "600 K": [731, 532, 336, 147], "900 K": [769, 571, 373, 177]}, "seebeck_coefficient_with_scattering_by_density_of_states_microvolt_per_K": {"300 K": [529, 332, 145, 37], "600 K": [658, 460, 266, 106], "900 K": [722, 524, 327, 145]}, "seebeck_coefficient_by_axis_microvolt_per_K": {"a": {"300 K": [629, 432, 245, 89], "600 K": [717, 519, 322, 129], "900 K": [750, 552, 354, 155]}, "b": {"300 K": [665, 469, 289, 152], "600 K": [788, 590, 393, 202], "900 K": [825, 627, 429, 231]}, "c": {"300 K": [632, 436, 252, 113], "600 K": [749, 551, 355, 171], "900 K": [792, 593, 396, 201]}}, "conductivity_over_relaxation_time_1e18_per_ohm_m_s": {"300 K": [0.012, 0.12, 1.1, 7.2], "600 K": [0.0069, 0.069, 0.67, 5.5], "900 K": [0.0051, 0.051, 0.51, 4.4]}, "conductivity_over_relaxation_time_by_axis_1e18_per_ohm_m_s": {"a": {"300 K": [0.028, 0.28, 2.5, 16], "600 K": [0.015, 0.15, 1.5, 11], "900 K": [0.01, 0.1, 1.0, 8.5]}, "b": {"300 K": [0.0029, 0.029, 0.27, 2.3], "600 K": [0.0025, 0.025, 0.25, 2.4], "900 K": [0.0024, 0.024, 0.24, 2.4]}, "c": {"300 K": [0.0052, 0.051, 0.47, 3.1], "600 K": [0.0032, 0.032, 0.31, 2.7], "900 K": [0.0026, 0.026, 0.26, 2.4]}}, "fermi_level_below_the_valence_band_top_eV": {"300 K": [-0.12, -0.06, 0.0, 0.08], "600 K": [-0.32, -0.21, -0.08, 0.05], "900 K": [-0.54, -0.36, -0.18, 0.01]}, "conductivity_mass_in_electron_masses": {"300 K": [2.4, 2.4, 2.6, 3.9], "600 K": [4.1, 4.1, 4.2, 5.1], "900 K": [5.5, 5.5, 5.6, 6.3]}, "seebeck_mass_in_electron_masses": {"300 K": [2.9, 3.0, 3.1, 3.6], "600 K": [3.1, 3.1, 3.1, 3.0], "900 K": [2.8, 2.8, 2.8, 2.6]}, "highest_power_factor_over_relaxation_time_1e10_W_per_m_K2_s": {"300 K": 8.8, "600 K": 13, "900 K": 14}, "doping_at_that_power_factor_per_cm3": {"300 K": 4e+20, "600 K": 6e+20, "900 K": 9e+20}, "seebeck_coefficient_at_that_power_factor_microvolt_per_K": {"300 K": 154, "600 K": 187, "900 K": 190}, "gap_of_these_bands_eV": 2.5}, "ground_state": {"method": "r²SCAN+rVV10", "program": "dft", "energy_above_hull_meV_per_atom": 0, "magnetic_order": "none"}, "notes_on_the_results": {"notes": ["The bands have a gap of 2.50 eV, against a gap of 2.52 eV without spin–orbit coupling.", "The sums count the calculated bands' states within 1.2 eV of the band edges, with BoltzTraP2's limit on the Fermi function's argument (fd._FD_XMAX) set to 60. For the second set, our script finds the mean squared velocity at each energy in bins of 0.005 meV, on up to eight randomly shifted k-meshes.", "BoltzTraP2 interpolated the bands from 175 k-points that symmetry leaves distinct, and misses further points near the edges by about 2 meV. The crystal's lattice planes lie up to 12.0 Å apart, so each k-point near a band edge was put on a line of 12 across the zone, at right angles to those planes. As a check, the sums were repeated with lines of half as many, and with a Fourier series that is smoother from one line to the next, each time with other random shifts. That changes the given tables of Seebeck coefficients and conductivities by 3% or less, with a coefficient's size taken as at least 86 μV/K and at most 500."]}, "run_times": {"this_property": ["r²SCAN single point, 2 runs (36 atoms): 38 s (12 k-points) and 39 s (54 k-points) on 4 vCPUs (Intel Xeon).", "r²SCAN single point with band energies, 3 runs (36 atoms, 12 k-points): from 29 s (bands at 7 k-points) to 73 s (bands at 15 k-points) on 4 vCPUs, summing to 2.8 min.", "r²SCAN+SOC single point with band energies, 3 runs (36 atoms, 12 k-points): from 42 s (bands at 10 k-points) to 2.1 min (bands at 91 k-points) on 16 vCPUs, summing to 4.3 min.", "r²SCAN+SOC single point with band energies (36 atoms, 12 k-points, bands at 100 k-points): 6.0 min on 16 vCPUs (Intel Xeon).", "BoltzTraP2, band interpolation and Boltzmann transport, 3 runs (36 atoms, 25 bands): from 12 s to 16 s (both of those: 175 irreducible k-points) on 4 vCPUs (AMD EPYC), summing to 42 s.", "Together these used 3.1 vCPU-hours."]}}